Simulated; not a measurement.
{"formula": "Sr2GdCu2RuO8", "space_group": "P4/mbm", "property": "phonon spectrum", "method": {"name": "harmonic phonons by finite displacements in r²SCAN", "program": "The DFT code for the forces and phonopy 4.13 for the interpolation, with our own scripts for the force constants and sums", "known_error": "In our tests on crystals that r²SCAN makes magnetic metals, the highest optical frequency at Γ, without any longitudinal shift, was typically 4% from the measured one and at worst 19% (12 crystals), but it gave a stable ferromagnet (hcp Co) a large imaginary mode in two programs."}, "notes": ["The force constants are from frozen waves at 6 distinct wavevectors, on a superlattice that is at least 10 Å across.", "Its magnetic state has less symmetry than its space group, as has any distortion that comes with it, which can split modes, and where it makes two kinds of one named point, the softer is listed.", "The electrons are smeared by 0.15 eV, which weakens any anomaly that comes from the Fermi surface.", "The sums over the modes are given whether or not the crystal survives to each temperature, and leave out anharmonicity, thermal expansion, the electrons' part and the spins' part.", "The forces are those of its calculated ferrimagnetic order at 0 K.", "The k-points can move a metal's low modes far: in our tests a denser mesh raised one by half in one metal, and made a large imaginary one real in another.", "An instability that the Fermi surface causes between the calculated wavevectors could be missed, as could a weak one to a uniform strain.", "The Debye temperature is that of a Debye spectrum with the same mean frequency, and can lie far from the usual one, which rests on the sound waves.", "The dispersion's lines are in the reciprocal axes of the conventional cell, and run from Γ up to the wave that doubles the primitive cell. A point with * is interpolated, which is least sure for the lowest branches, and can make a real mode imaginary. The moments make some equivalent directions unlike. Each line is only one of those, and its indices don't say which.", "The remaining notes are on the crystal's structure and ground state.", "r²SCAN binds monovalent Cu in oxides too weakly against divalent Cu and the metal, by about 0.1 eV for each Cu atom in our test against measurement. So it makes Cu₂O unstable against CuO and Cu, though the real one is stable.", "Without a U, r²SCAN can turn an insulating oxide or halide with moments into a metal.", "r²SCAN can give a metal moments that are too large, or that the real one lacks, and can choose the wrong order."], "caution": "Some of these results are doubtful; see the notes after them.", "values": {"has_imaginary_modes": false, "highest_frequency_cm-1": 732, "optical_frequencies_at_gamma_cm-1": [66, 66, 67, 67, 89, 97, 100, 100, 110, 110, 121, 124, 128, 128, 129, 129, 136, 136, 136, 138, 142, 142, 147, 151, 154, 155, 157, 157, 171, 183, 201, 201, 202, 207, 207, 240, 240, 240, 258, 258, 281, 282, 282, 291, 304, 308, 308, 311, 317, 317, 327, 327, 336, 336, 369, 369, 372, 372, 380, 380, 393, 406, 422, 430, 459, 462, 504, 504, 507, 514, 524, 592, 598, 601, 607, 607, 610, 610, 614, 626, 732], "frequencies_at_zone_boundary_cm-1": {"Z": [37, 37, 41, 41, 73, 75, 79, 79, 97, 98, 107, 107, 109, 110, 110, 125, 125, 133, 133, 136, 136, 141, 141, 142, 146, 149, 150, 156, 157, 157, 169, 172, 184, 189, 189, 202, 204, 204, 240, 249, 249, 254, 254, 289, 289, 291, 302, 307, 307, 313, 317, 317, 321, 324, 324, 336, 336, 370, 370, 372, 372, 380, 380, 381, 400, 418, 434, 459, 462, 504, 504, 507, 515, 522, 588, 601, 603, 607, 607, 610, 610, 614, 626, 732], "M": [67, 67, 86, 86, 88, 88, 95, 95, 100, 100, 109, 109, 110, 110, 117, 117, 130, 130, 142, 142, 153, 153, 164, 164, 180, 180, 189, 189, 191, 191, 191, 191, 219, 219, 225, 225, 225, 225, 257, 257, 270, 270, 276, 276, 285, 285, 302, 302, 309, 309, 312, 312, 315, 315, 345, 345, 357, 357, 357, 357, 366, 366, 412, 412, 444, 444, 469, 469, 477, 477, 478, 478, 482, 482, 576, 576, 584, 584, 589, 589, 596, 596, 691, 691], "X": [77, 77, 94, 94, 96, 96, 100, 100, 106, 106, 108, 108, 110, 110, 121, 121, 133, 133, 142, 142, 160, 160, 165, 165, 171, 171, 174, 174, 190, 190, 194, 194, 211, 211, 225, 225, 230, 230, 244, 244, 246, 246, 262, 262, 277, 277, 286, 286, 290, 290, 305, 305, 319, 319, 338, 338, 350, 350, 354, 354, 385, 385, 413, 413, 426, 426, 465, 465, 515, 515, 520, 520, 552, 552, 566, 566, 568, 568, 624, 624, 629, 629, 676, 676], "A": [81, 81, 86, 86, 89, 89, 99, 99, 100, 100, 105, 105, 115, 115, 130, 130, 132, 132, 133, 133, 153, 153, 165, 165, 171, 171, 183, 183, 188, 188, 192, 192, 194, 194, 219, 219, 250, 250, 266, 266, 270, 270, 276, 276, 284, 284, 300, 300, 308, 308, 314, 314, 332, 332, 334, 334, 346, 346, 357, 357, 375, 375, 406, 406, 449, 449, 467, 467, 474, 474, 480, 480, 482, 482, 576, 576, 586, 586, 589, 589, 596, 596, 691, 691], "R": [82, 82, 93, 93, 94, 94, 98, 98, 101, 101, 110, 110, 114, 114, 126, 126, 127, 127, 148, 148, 160, 160, 164, 164, 169, 169, 178, 178, 186, 186, 192, 192, 210, 210, 214, 214, 242, 242, 242, 242, 251, 252, 253, 253, 277, 277, 285, 285, 305, 305, 312, 312, 322, 322, 331, 331, 339, 339, 352, 352, 395, 395, 403, 403, 430, 430, 464, 464, 515, 515, 520, 520, 553, 553, 566, 566, 568, 568, 617, 617, 637, 637, 676, 676]}, "dispersion_cm-1": {"(ζ, 0, 0)": {"ζ = 0": [0, 0, 0, 66, 66, 67, 67, 89, 97, 100, 100, 110, 110, 121, 124, 128, 128, 129, 129, 136, 136, 136, 138, 142, 142, 147, 151, 154, 155, 157, 157, 171, 183, 201, 201, 202, 207, 207, 240, 240, 240, 258, 258, 281, 282, 282, 291, 304, 308, 308, 311, 317, 317, 327, 327, 336, 336, 369, 369, 372, 372, 380, 380, 393, 406, 422, 430, 459, 462, 504, 504, 507, 514, 524, 592, 598, 601, 607, 607, 610, 610, 613, 626, 732], "ζ = 1/4*": [43, 53, 80, 82, 85, 85, 91, 98, 109, 111, 113, 114, 117, 119, 121, 124, 127, 129, 131, 138, 140, 144, 150, 153, 156, 160, 162, 163, 167, 173, 183, 188, 189, 198, 207, 218, 224, 227, 232, 236, 249, 250, 260, 274, 282, 287, 290, 292, 294, 299, 304, 306, 325, 330, 336, 337, 353, 358, 363, 366, 379, 379, 389, 398, 410, 421, 436, 470, 473, 501, 525, 528, 533, 539, 577, 579, 593, 595, 609, 612, 615, 626, 639, 720], "ζ = 1/2": [77, 77, 94, 94, 96, 96, 100, 100, 106, 106, 108, 108, 110, 110, 121, 121, 133, 133, 142, 142, 160, 160, 165, 165, 171, 171, 174, 174, 190, 190, 194, 194, 211, 211, 225, 225, 230, 230, 244, 244, 246, 246, 262, 262, 277, 277, 286, 286, 290, 290, 305, 305, 319, 319, 338, 338, 350, 350, 354, 354, 385, 385, 413, 413, 426, 426, 465, 465, 515, 515, 520, 520, 552, 552, 566, 566, 568, 568, 624, 624, 629, 629, 676, 676]}, "(ζ, ζ, 0)": {"ζ = 0": [0, 0, 0, 66, 66, 67, 67, 89, 97, 100, 100, 110, 110, 121, 124, 128, 128, 129, 129, 136, 136, 136, 138, 142, 142, 147, 151, 154, 155, 157, 157, 171, 183, 201, 201, 202, 207, 207, 240, 240, 240, 258, 258, 281, 282, 282, 291, 304, 308, 308, 311, 317, 317, 327, 327, 336, 336, 369, 369, 372, 372, 380, 380, 393, 406, 422, 430, 459, 462, 504, 504, 507, 514, 524, 592, 598, 601, 607, 607, 610, 610, 613, 626, 732], "ζ = 1/4*": [57, 77, 79, 84, 88, 88, 94, 95, 106, 110, 113, 113, 118, 122, 122, 122, 123, 126, 141, 143, 144, 150, 154, 163, 167, 168, 168, 173, 184, 187, 190, 207, 211, 211, 215, 216, 226, 228, 233, 238, 249, 256, 261, 266, 266, 272, 277, 290, 307, 309, 312, 314, 320, 332, 335, 337, 350, 363, 365, 365, 366, 381, 400, 412, 418, 419, 450, 467, 469, 494, 500, 543, 544, 550, 552, 572, 572, 598, 599, 604, 621, 623, 650, 713], "ζ = 1/2": [67, 67, 86, 86, 88, 88, 95, 95, 100, 100, 109, 109, 110, 110, 117, 117, 130, 130, 142, 142, 153, 153, 164, 164, 180, 180, 189, 189, 191, 191, 191, 191, 219, 219, 225, 225, 225, 225, 257, 257, 270, 270, 276, 276, 285, 285, 302, 302, 309, 309, 312, 312, 315, 315, 345, 345, 357, 357, 357, 357, 366, 366, 412, 412, 444, 444, 469, 469, 477, 477, 478, 478, 482, 482, 576, 576, 584, 584, 589, 589, 596, 596, 691, 691]}, "(0, 0, ζ)": {"ζ = 0": [0, 0, 0, 66, 66, 67, 67, 89, 97, 100, 100, 110, 110, 121, 124, 128, 128, 129, 129, 136, 136, 136, 138, 142, 142, 147, 151, 154, 155, 157, 157, 171, 183, 201, 201, 202, 207, 207, 240, 240, 240, 258, 258, 281, 282, 282, 291, 304, 308, 308, 311, 317, 317, 327, 327, 336, 336, 369, 369, 372, 372, 380, 380, 393, 406, 422, 430, 459, 462, 504, 504, 507, 514, 524, 592, 598, 601, 607, 607, 610, 610, 613, 626, 732], "ζ = 1/4*": [20, 20, 39, 55, 56, 75, 75, 93, 97, 105, 105, 105, 109, 109, 115, 126, 126, 131, 131, 136, 136, 140, 142, 142, 142, 150, 150, 156, 157, 157, 159, 174, 183, 195, 195, 202, 204, 204, 240, 244, 245, 256, 257, 285, 285, 291, 298, 303, 308, 308, 312, 317, 317, 326, 326, 336, 336, 370, 370, 372, 372, 380, 380, 390, 402, 420, 432, 459, 462, 504, 504, 507, 515, 523, 589, 601, 601, 607, 607, 610, 610, 614, 626, 732], "ζ = 1/2": [37, 37, 41, 41, 73, 75, 79, 79, 97, 98, 107, 107, 109, 110, 110, 125, 125, 133, 133, 136, 136, 141, 141, 142, 146, 149, 150, 156, 157, 157, 169, 172, 184, 189, 189, 202, 204, 204, 240, 249, 249, 254, 254, 289, 289, 291, 302, 307, 307, 313, 317, 317, 321, 324, 324, 336, 336, 370, 370, 372, 372, 380, 380, 381, 400, 418, 434, 459, 462, 504, 504, 507, 515, 522, 588, 601, 603, 607, 607, 610, 610, 614, 626, 732]}}, "density_of_states": {"bin_width_cm-1": 40, "percent_of_modes": [0, 3, 14, 12, 10, 8, 7, 9, 8, 4, 4, 3, 3, 3, 5, 5, 1, 1, 0]}, "mean_frequency_cm-1": 293, "mean_frequency_by_element_cm-1": {"Sr": 118, "Gd": 128, "Cu": 230, "Ru": 249, "O": 379}, "debye_temperature_of_the_mean_frequency_K": 562, "widest_gap_cm-1": 0, "zero_point_energy_meV_per_atom": 54.5, "vibrational_free_energy_meV_per_atom": {"50 K": 54, "100 K": 52, "200 K": 41, "298 K": 21, "600 K": -79, "1000 K": -268}, "vibrational_entropy_J_per_K_mol_atoms": {"50 K": 1.6, "100 K": 6.3, "200 K": 15.7, "298 K": 23.3, "600 K": 39.0, "1000 K": 51.3}, "isochoric_heat_capacity_J_per_K_mol_atoms": {"50 K": 3.9, "100 K": 10.0, "200 K": 17.3, "298 K": 20.6, "600 K": 23.7, "1000 K": 24.5}, "isochoric_specific_heat_at_298_K_J_per_g_K": 0.419, "mean_on_site_force_constant_N_per_m": {"Sr": 81, "Gd": 175, "Cu": 244, "Ru": 473, "O": 159}, "rms_displacement_along_one_axis_at_298_K_Å": {"Sr": 0.088, "Gd": 0.066, "Cu": 0.066, "Ru": 0.055, "O": 0.089}, "rms_displacement_along_one_axis_at_0_K_Å": {"Sr": 0.042, "Gd": 0.031, "Cu": 0.038, "Ru": 0.03, "O": 0.059}, "rms_displacement_by_axis_at_298_K_Å": {"Sr": {"c": 0.088, "perpendicular to c": 0.089}, "Gd": {"c": 0.07, "perpendicular to c": 0.063}, "Cu": {"c": 0.081, "perpendicular to c": 0.056}, "Ru": {"c": 0.055, "perpendicular to c": 0.054}, "O": {"c": 0.098, "perpendicular to c": 0.084}}}, "structure": {"cell": {"a": 5.413, "c": 11.578}, "sites": [["Sr", "4f", 0, 0.5, 0.1917], ["Gd", "2c", 0, 0.5, 0.5], ["Cu", "4e", 0, 0, 0.3577], ["Ru", "2a", 0, 0, 0], ["O", "4e", 0, 0, 0.1667], ["O", "4g", 0.1848, 0.6848, 0], ["O", "8k", 0.2506, 0.7506, 0.3719]], "relaxed_in": "r²SCAN", "starting_structure": "a calculated one from the Materials Project"}, "ground_state": {"method": "r²SCAN", "program": "dft", "energy_above_hull_meV_per_atom": 6, "magnetic_order": "ferrimagnetic", "kind_of_order_is_decided_in_this_method": false}, "notes_on_the_results": {"notes": ["The zone's boundary is listed only where a wave doubles the cell. The softest mode there has 44% of its kinetic energy on Gd, 26% on Cu, 16% on O and 14% on Sr, and moves the atoms mostly perpendicular to c. Gd moves furthest.", "The spectrum has no gap wider than 6 cm⁻¹.", "It's calculated as a metal, without LO–TO splitting, so if the real crystal has a gap, the top of each band of modes may be too low.", "The remaining notes are on the crystal's structure and ground state.", "Learned potentials relaxed some other structures of this formula and put them higher, and DFT didn't calculate them, so one may still be lower.", "The magnetic order is undecided, since the lowest states are too close to rank with confidence.", "The ground state leaves out spin–orbit coupling, which is strong on Ru, and can change or remove the moments, and with them the order and any gap."]}, "run_times": {"this_property": ["r²SCAN single point, 206 runs (spin-polarised): from 55 s (28 atoms, 128 k-points) to 3.8 min (56 atoms, 64 k-points) on 16 vCPUs (AMD EPYC), summing to 8.9 h.", "phonopy, phonon spectrum and thermal properties from given force constants (28 atoms): 2 s on 4 vCPUs (Intel Xeon).", "phonopy, phonon density of states from given force constants (28 atoms): 3 s on 4 vCPUs (Intel Xeon).", "phonopy, phonon dispersion from given force constants (28 atoms): 2 s on 4 vCPUs (Intel Xeon).", "Together these used 142 vCPU-hours."]}}